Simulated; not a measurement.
{"formula": "CaPuO2(SeO3)2", "space_group": "P-1", "property": "relaxed structure and formation energy", "method": {"name": "r²SCAN", "program": "dft", "known_error": "On compounds of Pa to Cm in our tests, with or without rVV10, it missed over 50 measured formation enthalpies by 0.07 to 0.08 eV per atom and 147 volumes by 2.2% on average."}, "notes": ["A learned potential took the relaxation's first steps, and DFT finished it. No distortion of lower symmetry was looked for, except any that an order of spins or orbitals brings, so the crystal may be unstable against one.", "The values with spin–orbit coupling rest on a further run, with no atom moved and the spins started along c. All the others leave it out. With Pa to Cm we haven't tested the coupling's effect on the formation energy against measurement, and it can differ much between functionals and between programs.", "The hull is built from a list of measured and predicted phases of these elements, in the same method. Most of those were relaxed by a learned potential and then loosely by DFT, which in a few left the potential's cell as it was.", "In our tests the cohesive energies of Th to Cm missed by up to 1 eV per atom.", "The density takes Pu's mass number as 244.", "A label such as Se1 counts that element's sites, in the structure's order.", "Our list of phases has no other structure of this formula, so none was compared.", "A partly filled 5f shell has several states in r²SCAN, and a calculation can end in one that is up to 0.1 eV per atom above the lowest, with another gap and another ranking of the magnetic orders.", "The moments on plutonium are the spins alone, without the orbital moment, which opposes the spin and is usually as large or larger. The real moments on plutonium, and their order, may be quite different, or they may vanish.", "Plutonium has no stable isotope, so this crystal is radioactive.", "r²SCAN can choose the wrong magnetic order, or give one to a crystal that really has none."], "caution": "Some of these results are doubtful; see the notes after them.", "structure": {"cell": {"a": 5.623, "b": 6.638, "c": 11.047, "alpha": 104.3, "beta": 94.16, "gamma": 110.17}, "sites": [["Ca", "2i", 0.1668, 0.2531, 0.444], ["Pu", "2i", 0.3367, 0.7406, 0.8299], ["Se", "2i", 0.1903, 0.1904, 0.8738], ["Se", "2i", 0.2339, 0.7041, 0.3533], ["O", "2i", 0.0579, 0.5108, 0.6447], ["O", "2i", 0.0679, 0.6546, 0.902], ["O", "2i", 0.1592, 0.9736, 0.7448], ["O", "2i", 0.187, 0.911, 0.459], ["O", "2i", 0.389, 0.4147, 0.836], ["O", "2i", 0.3961, 0.1759, 0.2472], ["O", "2i", 0.3989, 0.1296, 0.967], ["O", "2i", 0.4248, 0.6201, 0.4353]], "relaxed_in": "r²SCAN", "before_relaxation": {"source": "a guess, made by putting other elements into another crystal's structure, and relaxing or resizing it with learned potentials", "space_group": "P-1", "cell": {"a": 5.639, "b": 6.692, "c": 11.162, "alpha": 103.95, "beta": 93.74, "gamma": 110.69}, "sites": [["Ca", "2i", 0.1709, 0.2479, 0.4396], ["Pu", "2i", 0.3286, 0.7404, 0.8337], ["Se", "2i", 0.1911, 0.1862, 0.8724], ["Se", "2i", 0.2319, 0.6995, 0.3534], ["O", "2i", 0.0561, 0.5196, 0.6485], ["O", "2i", 0.0558, 0.6544, 0.9062], ["O", "2i", 0.159, 0.9737, 0.7434], ["O", "2i", 0.1747, 0.9028, 0.4543], ["O", "2i", 0.3805, 0.416, 0.8353], ["O", "2i", 0.4029, 0.1815, 0.2452], ["O", "2i", 0.4091, 0.1292, 0.9606], ["O", "2i", 0.4209, 0.6235, 0.4411]]}}, "values": {"formation_energy_eV_per_atom": -1.99, "energy_above_hull_meV_per_atom": 12, "cohesive_energy_eV_per_atom": 4.75, "band_gap_eV": 1.32, "gap_is_direct": false, "least_direct_gap_eV": 1.38, "density_g_per_cm3": 5.13, "volume_Å3_per_atom": 15.39, "magnetic_order": "ferromagnetic", "kind_of_order_is_decided_in_this_method": false, "net_moment_μB_per_formula_unit": 2.0, "formation_energy_with_spin_orbit_eV_per_atom": -2.015, "band_gap_with_spin_orbit_eV": 1.33, "dimensions_of_bonding": 3, "is_polar": false, "nearest_neighbours_Å": {"Se–O": 1.67, "Pu–O": 1.75, "Ca–O": 2.33}, "neighbours": {"Ca": "8 O at 2.33 to 2.69 Å", "Pu": "7 O (2 at 1.75 to 1.77 and 5 at 2.30 to 2.54 Å, the nearest two 179° apart)", "Se1 and Se2": "3 O at 1.67 to 1.77 Å [SeO₃ trigonal pyramid]", "O1": "1 Se at 1.77 Å, 1 Pu at 2.30 Å and 2 Ca at 2.64 and 2.69 Å", "O2": "1 Pu at 1.75 Å", "O3": "1 Se at 1.71 Å, 1 Pu at 2.43 Å and 1 Ca at 2.44 Å", "O4 and O8": "1 Se at 1.67 to 1.68 Å and 2 Ca at 2.33 to 2.40 Å", "O5": "1 Se at 1.69 Å and 1 Pu at 2.30 Å", "O6": "1 Pu at 1.77 Å and 1 Ca at 2.64 Å", "O7": "1 Se at 1.72 Å and 2 Pu at 2.38 and 2.54 Å"}, "shortest_distances_of_other_pairs_Å": {"Ca–Ca": 3.79}, "lowest_mixture_of_other_formulas": [{"formula": "CaSeO4", "space_group": "Cmce", "share_of_atoms": 0.5, "formation_energy_eV_per_atom": -1.815, "structure_is_from": "the Materials Project"}, {"formula": "Pu(SeO3)2", "space_group": "P2_1/c", "share_of_atoms": 0.375, "formation_energy_eV_per_atom": -1.726, "structure_is_from": "the Materials Project"}, {"formula": "PuO2", "space_group": "Fm-3m", "share_of_atoms": 0.125, "formation_energy_eV_per_atom": -3.581, "structure_is_from": "the Materials Project"}], "energy_above_that_mixture_meV_per_atom": 12}, "notes_on_the_results": {"notes": ["The lowest orders that were compared lie within 1 meV per magnetic atom of each other, so in this method the crystal would order only below about 10 K, if at all, unless other pairs of spins couple more strongly.", "Through its 8 O, Ca shares edges with 3 Ca, 1 Pu and 2 Se, and corners with 2 Pu and 3 Se. Through its 7 O, Pu shares edges with 1 Ca, 1 Pu and 1 Se, and corners with 2 Ca and 3 Se. Through its 3 O, Se1 shares an edge with 1 Pu, and corners with 1 Ca and 2 Pu. Through its 3 O, Se2 shares edges with 2 Ca, and corners with 2 Ca and 1 Pu.", "The formation energy is relative to fcc Ca, distorted δ-Pu (not its usual form, antiferromagnetic in r²SCAN, unlike the real metal), trigonal Se and O₂ molecules.", "The relaxed crystal is itself among the listed phases, one built by analogy with a form of CaUSe₂O₈.", "The magnetic order is undecided, since the lowest states are too close to rank with confidence.", "The band gap is indirect, from the zone-boundary point k = (0, 0.5, −0.5) to the zone-boundary point k = (0.5, 0, −0.5). Both edges of the gap belong to the majority spin. The least direct gap within one spin lies at a point near k = (0.12, 0.21, −0.34). r²SCAN puts the filled 5f levels of plutonium too high and the empty ones too low, so the real gap may be much wider than r²SCAN's, as it was by 1.5 to 2 eV in our tests of three dioxides. Here k is in the reciprocal axes of the conventional cell."]}, "run_times": {"relaxation_and_ground_state": ["The learned potential PET-OMat, first guess at the structure, which DFT may not use (24 atoms): 14 s on 4 vCPUs (AMD EPYC).", "r²SCAN single point, 41 runs (spin-polarised): from 11 s (24 atoms, 30 k-points, light settings) to 7.7 min (48 atoms, 60 k-points) on 16 vCPUs, summing to 79 min.", "r²SCAN single point (24 atoms, 24 k-points, light settings): 31 s on 4 vCPUs (Intel Xeon).", "r²SCAN relaxation (24 atoms, 24 k-points, spin-polarised, 9 steps): 3.6 min on 16 vCPUs (Intel Xeon).", "r²SCAN single point with band energies, 4 runs (24 atoms, spin-polarised): from 46 s (18 k-points, bands at 21 k-points) to 3.2 min (120 k-points, bands at 15 k-points) on 16 vCPUs (Intel Xeon), summing to 10 min.", "r²SCAN+SOC single point with band energies (24 atoms, 18 k-points, bands at 21 k-points): 3.2 min on 16 vCPUs (Intel Xeon).", "Together these used 26 vCPU-hours."]}}